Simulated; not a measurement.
{"formula": "BaY2ZnO5", "space_group": "Pnma", "property": "the electronic and static permittivities, Born charges and optical vibrations at Γ", "method": {"name": "the dielectric response, starting from the crystal as relaxed in revPBE+D3", "program": "our DFT code", "run_in": "revPBE+D3", "as_run": ["Our DFT code calculated the response to a field and the vibrations at Γ by perturbation theory in revPBE+D3, for the relaxed crystal."], "by_quantity": ["birefringence: revPBE+D3, of the electrons alone, at long wavelengths; in size", "refractive index: revPBE+D3, of the electrons alone, at long wavelengths"], "in_general": "Perturbation theory gives the electronic permittivity and, except in most magnets, the Born charges. Where it can't take the ground state's functional, another stands in. Harmonic vibrations give the ions' part. Against measurements, r²SCAN's electronic permittivity was typically 5% off (HSE06's 2%), at worst 31% high or 66% low, and the top frequency 3%. Across 120 crystals, r²SCAN's static permittivity was typically 4% off below 20, and 21% above. Our DFT code gives the electrons' response and force constants. A repeat uses VASP. Our own scripts take slopes where runs give only forces or Berry phases, impose symmetry and sum rules, find the modes, and apply Gonze and Lee's formulas."}, "notes": ["Our DFT code calculated the response to a field and the vibrations at Γ by perturbation theory in revPBE+D3, for the relaxed crystal."], "structure": {"cell": {"a": 12.327, "b": 5.712, "c": 7.075}, "sites": [["Ba", "4c", 0.1001, 0.25, 0.0784], ["Y", "4c", 0.2077, 0.25, 0.6204], ["Y", "4c", 0.4256, 0.25, 0.8999], ["Zn", "4c", 0.3492, 0.25, 0.3082], ["O", "4c", 0.4005, 0.25, 0.5748], ["O", "8d", 0.0651, 0.5019, 0.6657], ["O", "8d", 0.2241, 0.4993, 0.3591]], "relaxed_in": "revPBE+D3", "starting_structure": "a measured one from the Crystallography Open Database"}, "values": {"electronic_permittivity": 4.52, "static_permittivity": 21.2, "refractive_index": 2.127, "birefringence": 0.026, "lowest_optical_vibration_at_Γ_in_cm⁻¹": 56, "highest_vibration_at_Γ_without_the_longitudinal_shift_in_cm⁻¹": 593, "highest_vibration_at_Γ_with_the_longitudinal_shift_in_cm⁻¹": 594}, "notes_on_the_results": {"notes": ["Electronic permittivity ε∞, with the ions held: 4.57 along a, 4.53 along b and 4.47 along c, with a mean of 4.52. Well below the gap and above the vibrations, the mean gives a refractive index of 2.127, and the birefringence is 0.026.", "Born charges in e, as means over directions, with their range over an element's sites: Ba +2.83, Y +3.71 to +3.84, Zn +2.08, O −2.52 to −2.45.", "Static permittivity, with the ions free and the cell held: 20.0 along a, 23.3 along b and 20.2 along c, with a mean of 21.2. Of the 16.6 that the ions add to the mean, 1.95 comes from the vibration at 297 cm⁻¹ (kinetic energy 49% O and 48% Y), 1.74 from that at 206 cm⁻¹ (90% O) and 1.48 from that at 90 cm⁻¹ (64% O and 28% Ba). The lowest vibration that adds 0.1 or more is at 73 cm⁻¹ (83% Ba and 14% Y), and adds 0.19. The polar vibrations' mean frequency, weighted by what each adds and taken over inverse squares, is 151 cm⁻¹.", "Optical vibrations at Γ, without the longitudinal shift, run from 56 to 593 cm⁻¹, and number 105. The lowest one's kinetic energy is 34% Y, 28% O, 27% Ba and 11% Zn, and the highest one's 99% O. With the field that a long polar wave brings, the highest frequency in any direction is 594 cm⁻¹, and that vibration's kinetic energy is 91% O."]}, "run_times": {"this_calculation": ["Our DFT code, revPBE+D3 DFPT Γ-point phonons, permittivity and Born charges with their ground state (36 atoms, 24 k-points, further k-points of its own for the field's response): 99 s on 16 vCPUs (AMD EPYC)."]}}